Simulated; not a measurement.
{"formula": "PbIF", "space_group": "P4/nmm", "property": "refractive index and optical absorption", "method": {"name": "r²SCAN with spin–orbit coupling, by independent particles, with the shift that would give HSE06's gap without the coupling, and without excitons, local fields or phonons", "program": "dft", "known_error": "In our tests it missed 15 measured gaps of compounds of Tl, Pb or Bi by 0.4 eV on average, mostly too low, and eight refractive indices were 4% too high."}, "notes": ["Each transition is smeared by 0.1 eV, which limits how well an onset is placed.", "Local fields would lower the index and the absorption most for light polarised perpendicular to its layers. In our tests on four layered semiconductors, that index less the one within the layers was 0.2 to 0.6 too high, so a large birefringence may be half the real one, and a small one many times too small or of the wrong sign.", "In our tests on five halides of Tl or Pb, HSE06's gap with the coupling was 0.4 to 1.0 eV narrower than the measured one.", "The remaining notes are on the crystal's structure and ground state.", "Without spin–orbit coupling, the gap in r²SCAN+rVV10 of a halide of Tl or Pb is typically about 10% too narrow.", "With spin–orbit coupling a gap in r²SCAN+rVV10 is usually too narrow, so it needn't be nearer the real one than the gap without."], "values": {"refractive_index_at_long_wavelengths": 2.43, "electronic_permittivity": 5.89, "refractive_index_at_589_nm": 2.63, "refractive_index_at_589_nm_by_polarisation": {"across c": 2.76, "along c": 2.33}, "birefringence_at_long_wavelengths": 0.322, "birefringence_at_589_nm": 0.435, "abbe_number": null, "onset_of_direct_absorption_at_1_per_μm_eV": 2.86, "onset_above_band_gap_eV": 0.61, "onset_of_direct_absorption_at_10_per_μm_eV": 3.39, "direct_absorption_at_589_nm_per_μm": 0, "efficiency_of_an_ideal_solar_cell_0.5_μm_thick_by_direct_absorption_percent": 6.5}, "structure": {"origin_choice": 2, "cell": {"a": 4.21, "c": 8.906}, "sites": [["Pb", "2c", 0.25, 0.25, 0.1607], ["I", "2c", 0.25, 0.25, 0.6654], ["F", "2a", 0.75, 0.25, 0]], "relaxed_in": "r²SCAN+rVV10", "starting_structure": "a measured one from the Crystallography Open Database"}, "ground_state": {"method": "r²SCAN+rVV10", "program": "dft", "energy_above_hull_meV_per_atom": 0, "magnetic_order": "none"}, "notes_on_the_results": {"notes": ["Every transition is moved up by 0.44 eV, which without the coupling would make the least direct gap 2.63 eV, as in HSE06. The coupling narrows r²SCAN's least direct gap by 0.38 eV, to 1.81 eV, which the shift makes 2.25 eV. It narrows r²SCAN's band gap by 0.38 eV, and the same change turns the 2.63 eV in HSE06 into 2.25 eV.", "Direct absorption that is under 1 per μm, but can still matter in a thick piece, begins at the least direct gap of 2.25 eV.", "Some polarisation reaches 1 per μm at 2.82 eV, and at 3.12 eV all of them do, a spread of 0.30 eV. By axis, it is first reached at 2.82 eV across c and 3.12 eV along c.", "Up to 9 eV, the mean ε₂, smoothed, has peaks of 10 at 3.9 eV and 7.6 at 5.6 eV.", "The mean index rises by 0.1965 from 656 to 486 nm, for an Abbe number of 8.3, which doesn't count, since the crystal absorbs at or near those wavelengths.", "Sunlight (AM1.5G) offers 9.7 mA/cm² above the band gap of 2.25 eV, of which a film 500 nm thick on a mirror, with no reflection at its front, absorbs 3.6. With only the radiative loss of a perfect absorber with that gap, a film's efficiency would be 6.5%.", "Without the coupling, by the same functional and shift, absorption would reach 1 per μm at 3.59 eV, which is 0.96 eV above its band gap of 2.63 eV; the spread between polarisations would be 0.11 eV; the index at 589 nm would be 2.47; a film's efficiency would be 1.0%."]}, "run_times": {"this_property": ["r²SCAN single point, 2 runs (6 atoms): 5 s (64 k-points) and 10 s (294 k-points) on 4 vCPUs (AMD EPYC).", "r²SCAN single point with band energies, 2 runs (6 atoms, 64 k-points): 6 s (bands at 11 k-points) and 8 s (bands at 64 k-points) on 4 vCPUs (AMD EPYC).", "HSE06 single point with band energies (6 atoms, 64 k-points, bands at 1 k-point): 13 s on 16 vCPUs (AMD EPYC).", "r²SCAN+SOC single point with band energies (6 atoms, 64 k-points, with a search for the band edges over many further k-points): 4 s on 16 vCPUs (AMD EPYC).", "r²SCAN+SOC single point with independent-particle optics (6 atoms, 128 k-points, 16,000-point k-mesh for the optics, 60 empty bands): 13 min on 32 vCPUs (AMD EPYC).", "r²SCAN single point with independent-particle optics (6 atoms, 128 k-points, 16,000-point k-mesh for the optics, 30 empty bands): 1.8 min on 16 vCPUs (AMD EPYC).", "r²SCAN single point with independent-particle optics (6 atoms, 100 k-points, 30 empty bands): 50 s on 4 vCPUs (AMD EPYC).", "Together these used 7.6 vCPU-hours."]}}